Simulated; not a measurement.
{"series": "Fluorite oxides, in a cell of 32 formula units, as a (001) film at +1% strain", "what_changes": "the host", "about": "These values are gathered from the members' own records, and the series may have further members that aren't given here. A pair of members is compared in the methods that have both. The methods disagree on it if two put it in opposite orders, each by more than any stated margin, and it's otherwise too close to tell if one is within that margin. Signs are counted likewise. A percentage is null where the mean size is within the margin. Agreement between methods doesn't show that they're right.", "quantities": [{"quantity": "the monoclinic (P2₁/c) phase's energy over that of the polar phase in the film's named orientation, in meV per formula unit", "methods_and_checks": ["DFT, from structures that the learned potential PET-MAD proposed. Each semilocal functional has its own relaxations, and any other method is a single point on those of r²SCAN+rVV10. A film is a bulk cell, strained from its own composition's stress-free polar phase. This phase takes its lowest orientation on that plane in r²SCAN+rVV10, while the polar one that it's set against isn't turned. The other methods mostly keep that orientation, which needn't be their lowest. The nearest checks against measurements follow, for r²SCAN+rVV10. The tetragonal phase's energy over the monoclinic's at 0 K, against the heats of that change in hot HfO2 and ZrO2: 28% too high on 2 values (mark 30%); the change is 98% off. This missed our marks. Whether the dopants with which one lab found a high remanent polarisation (Y, La, Sr, Ba, Nd, Sm and Er) favour polar over monoclinic HfO2, at 6.25%, more than those with a low one (Al, Ga, In, Mg, Co and Ni): 42 of 42 pairs go the right way. This met our marks. The order within either group wasn't tested. Which way HfO2's phases move with more Y, Sr, Ba, Mg or Ce, against experiment: 5 of 6 go the right way. This met our marks. The wrong one is Mg's."], "members": [{"member": "Hf0.5Zr0.5O2", "r²SCAN+rVV10": -37.9, "r²SCAN": -50.4, "PBEsol": -54.8, "LDA": -45.0, "HSE06": -58.8}, {"member": "HfO2", "r²SCAN+rVV10": -42.3, "r²SCAN": -55.6, "PBEsol": -58.2, "LDA": -49.4, "HSE06": -60.8, "RPA@r²SCAN": -42.7}, {"member": "ZrO2", "r²SCAN+rVV10": -33.9, "r²SCAN": -46.0, "PBEsol": -51.8, "LDA": -41.2, "HSE06": -57.0, "RPA@r²SCAN": -39.3}], "agreement": {"margin": 2.0, "all methods": {"on_each_member's_sign": {"agree": 3, "disagree": 0}, "on_each_pair's_order": {"agree": 1, "disagree": 0, "too_close_to_tell": 2}}, "r²SCAN against r²SCAN+rVV10": {"on_each_member's_sign": {"agree": 3, "disagree": 0}, "on_each_pair's_order": {"agree": 3, "disagree": 0}, "mean_difference": -12.6, "mean_absolute_difference_as_percent_of_the_mean_size": 33.2, "mean_absolute_difference_in_changes_between_members_as_percent_of_their_mean_size": 14.3}, "PBEsol against r²SCAN+rVV10": {"on_each_member's_sign": {"agree": 3, "disagree": 0}, "on_each_pair's_order": {"agree": 3, "disagree": 0}, "mean_difference": -16.9, "mean_absolute_difference_as_percent_of_the_mean_size": 44.4, "mean_absolute_difference_in_changes_between_members_as_percent_of_their_mean_size": 23.8}, "LDA against r²SCAN+rVV10": {"on_each_member's_sign": {"agree": 3, "disagree": 0}, "on_each_pair's_order": {"agree": 3, "disagree": 0}, "mean_difference": -7.17, "mean_absolute_difference_as_percent_of_the_mean_size": 18.8, "mean_absolute_difference_in_changes_between_members_as_percent_of_their_mean_size": 2.4}, "HSE06 against r²SCAN+rVV10": {"on_each_member's_sign": {"agree": 3, "disagree": 0}, "on_each_pair's_order": {"agree": 1, "disagree": 0, "too_close_to_tell": 2}, "mean_difference": -20.8, "mean_absolute_difference_as_percent_of_the_mean_size": 54.8, "mean_absolute_difference_in_changes_between_members_as_percent_of_their_mean_size": 54.8}, "RPA@r²SCAN against r²SCAN+rVV10": {"on_each_member's_sign": {"agree": 2, "disagree": 0}, "on_each_pair's_order": {"agree": 1, "disagree": 0}, "mean_difference": -2.9, "mean_absolute_difference_as_percent_of_the_mean_size": 7.6, "mean_absolute_difference_in_changes_between_members_as_percent_of_their_mean_size": 59.5}}}, {"quantity": "the tetragonal (P4₂/nmc) phase's energy over that of the polar phase in the film's named orientation, in meV per formula unit", "methods_and_checks": ["DFT, from structures that the learned potential PET-MAD proposed. Each semilocal functional has its own relaxations, and any other method is a single point on those of r²SCAN+rVV10. A film is a bulk cell, strained from its own composition's stress-free polar phase. This phase takes its lowest orientation on that plane in r²SCAN+rVV10, while the polar one that it's set against isn't turned. The other methods mostly keep that orientation, which needn't be their lowest. The nearest checks against measurements follow, for r²SCAN+rVV10. The tetragonal phase's energy over the monoclinic's at 0 K, against the heats of that change in hot HfO2 and ZrO2: 28% too high on 2 values (mark 30%); the change is 98% off. This missed our marks. Whether the dopants with which one lab found a high remanent polarisation (Y, La, Sr, Ba, Nd, Sm and Er) favour polar over monoclinic HfO2, at 6.25%, more than those with a low one (Al, Ga, In, Mg, Co and Ni): 42 of 42 pairs go the right way. This met our marks. The order within either group wasn't tested. Which way HfO2's phases move with more Y, Sr, Ba, Mg or Ce, against experiment: 5 of 6 go the right way. This met our marks. The wrong one is Mg's."], "members": [{"member": "Hf0.5Zr0.5O2", "r²SCAN+rVV10": 61.2, "r²SCAN": 60.7, "PBEsol": 59.7, "LDA": 57.1, "HSE06": 61.4}, {"member": "HfO2", "r²SCAN+rVV10": 86.4, "r²SCAN": 85.0, "PBEsol": 81.9, "LDA": 82.0, "HSE06": 83.4, "RPA@r²SCAN": 88.3}, {"member": "ZrO2", "r²SCAN+rVV10": 36.4, "r²SCAN": 36.9, "PBEsol": 38.1, "LDA": 32.8, "HSE06": 40.4, "RPA@r²SCAN": 41.8}], "agreement": {"margin": 2.0, "all methods": {"on_each_member's_sign": {"agree": 3, "disagree": 0}, "on_each_pair's_order": {"agree": 3, "disagree": 0}}, "r²SCAN against r²SCAN+rVV10": {"on_each_member's_sign": {"agree": 3, "disagree": 0}, "on_each_pair's_order": {"agree": 3, "disagree": 0}, "mean_difference": -0.467, "mean_absolute_difference_as_percent_of_the_mean_size": 1.3, "mean_absolute_difference_in_changes_between_members_as_percent_of_their_mean_size": 3.8}, "PBEsol against r²SCAN+rVV10": {"on_each_member's_sign": {"agree": 3, "disagree": 0}, "on_each_pair's_order": {"agree": 3, "disagree": 0}, "mean_difference": -1.43, "mean_absolute_difference_as_percent_of_the_mean_size": 4.2, "mean_absolute_difference_in_changes_between_members_as_percent_of_their_mean_size": 12.4}, "LDA against r²SCAN+rVV10": {"on_each_member's_sign": {"agree": 3, "disagree": 0}, "on_each_pair's_order": {"agree": 3, "disagree": 0}, "mean_difference": -4.03, "mean_absolute_difference_as_percent_of_the_mean_size": 6.6, "mean_absolute_difference_in_changes_between_members_as_percent_of_their_mean_size": 1.6}, "HSE06 against r²SCAN+rVV10": {"on_each_member's_sign": {"agree": 3, "disagree": 0}, "on_each_pair's_order": {"agree": 3, "disagree": 0}, "mean_difference": 0.4, "mean_absolute_difference_as_percent_of_the_mean_size": 3.9, "mean_absolute_difference_in_changes_between_members_as_percent_of_their_mean_size": 14.0}, "RPA@r²SCAN against r²SCAN+rVV10": {"on_each_member's_sign": {"agree": 2, "disagree": 0}, "on_each_pair's_order": {"agree": 1, "disagree": 0}, "mean_difference": 3.65, "mean_absolute_difference_as_percent_of_the_mean_size": 5.9, "mean_absolute_difference_in_changes_between_members_as_percent_of_their_mean_size": 7.0}}}, {"quantity": "the best-oriented polar phase's energy over that of the polar phase in the film's named orientation, in meV per formula unit", "methods_and_checks": ["DFT, from structures that the learned potential PET-MAD proposed. Each semilocal functional has its own relaxations, and any other method is a single point on those of r²SCAN+rVV10. A film is a bulk cell, strained from its own composition's stress-free polar phase. This phase takes its lowest orientation on that plane in r²SCAN+rVV10, while the polar one that it's set against isn't turned. The other methods mostly keep that orientation, which needn't be their lowest. The nearest checks against measurements follow, for r²SCAN+rVV10. The tetragonal phase's energy over the monoclinic's at 0 K, against the heats of that change in hot HfO2 and ZrO2: 28% too high on 2 values (mark 30%); the change is 98% off. This missed our marks. Whether the dopants with which one lab found a high remanent polarisation (Y, La, Sr, Ba, Nd, Sm and Er) favour polar over monoclinic HfO2, at 6.25%, more than those with a low one (Al, Ga, In, Mg, Co and Ni): 42 of 42 pairs go the right way. This met our marks. The order within either group wasn't tested. Which way HfO2's phases move with more Y, Sr, Ba, Mg or Ce, against experiment: 5 of 6 go the right way. This met our marks. The wrong one is Mg's."], "members": [{"member": "Hf0.5Zr0.5O2", "r²SCAN+rVV10": -4.6, "r²SCAN": -4.7, "PBEsol": -4.2, "LDA": -3.8, "HSE06": -4.0}, {"member": "HfO2", "r²SCAN+rVV10": -5.0, "r²SCAN": -5.0, "PBEsol": -4.5, "LDA": -4.2, "HSE06": -2.7, "RPA@r²SCAN": -4.7}, {"member": "ZrO2", "r²SCAN+rVV10": -4.3, "r²SCAN": -4.4, "PBEsol": -3.9, "LDA": -3.5, "HSE06": -5.0, "RPA@r²SCAN": -6.3}], "agreement": {"margin": 2.0, "all methods": {"on_each_member's_sign": {"agree": 3, "disagree": 0}, "on_each_pair's_order": {"agree": 0, "disagree": 0, "too_close_to_tell": 3}}, "r²SCAN against r²SCAN+rVV10": {"on_each_member's_sign": {"agree": 3, "disagree": 0}, "on_each_pair's_order": {"agree": 0, "disagree": 0, "too_close_to_tell": 3}, "mean_difference": -0.0667, "mean_absolute_difference_as_percent_of_the_mean_size": 1.4, "mean_absolute_difference_in_changes_between_members_as_percent_of_their_mean_size": null}, "PBEsol against r²SCAN+rVV10": {"on_each_member's_sign": {"agree": 3, "disagree": 0}, "on_each_pair's_order": {"agree": 0, "disagree": 0, "too_close_to_tell": 3}, "mean_difference": 0.433, "mean_absolute_difference_as_percent_of_the_mean_size": 9.4, "mean_absolute_difference_in_changes_between_members_as_percent_of_their_mean_size": null}, "LDA against r²SCAN+rVV10": {"on_each_member's_sign": {"agree": 3, "disagree": 0}, "on_each_pair's_order": {"agree": 0, "disagree": 0, "too_close_to_tell": 3}, "mean_difference": 0.8, "mean_absolute_difference_as_percent_of_the_mean_size": 17.3, "mean_absolute_difference_in_changes_between_members_as_percent_of_their_mean_size": null}, "HSE06 against r²SCAN+rVV10": {"on_each_member's_sign": {"agree": 3, "disagree": 0}, "on_each_pair's_order": {"agree": 0, "disagree": 0, "too_close_to_tell": 3}, "mean_difference": 0.733, "mean_absolute_difference_as_percent_of_the_mean_size": 25.9, "mean_absolute_difference_in_changes_between_members_as_percent_of_their_mean_size": null}, "RPA@r²SCAN against r²SCAN+rVV10": {"on_each_member's_sign": {"agree": 2, "disagree": 0}, "on_each_pair's_order": {"agree": 0, "disagree": 0, "too_close_to_tell": 1}, "mean_difference": -0.85, "mean_absolute_difference_as_percent_of_the_mean_size": 24.7, "mean_absolute_difference_in_changes_between_members_as_percent_of_their_mean_size": null}}}, {"quantity": "the polar phase's gap, in eV", "methods_and_checks": ["DFT, from structures that the learned potential PET-MAD proposed. Each semilocal functional has its own relaxations, and any other method is a single point on those of r²SCAN+rVV10. A film is a bulk cell, strained from its own composition's stress-free polar phase. The gap counts a defect's level. The nearest checks against measurements follow. The HSE06 gap, against a film of Hf0.5Zr0.5O2: 6% too high on 1 value (mark 10%). This met our marks."], "members": [{"member": "Hf0.5Zr0.5O2", "r²SCAN+rVV10": 4.57, "r²SCAN": 4.58, "PBEsol": 4.03, "LDA": 4.05, "HSE06": 5.71}, {"member": "HfO2", "r²SCAN+rVV10": 4.97, "r²SCAN": 4.98, "PBEsol": 4.38, "LDA": 4.36, "HSE06": 6.13, "G₀W₀@r²SCAN": 6.45}, {"member": "ZrO2", "r²SCAN+rVV10": 4.4, "r²SCAN": 4.41, "PBEsol": 3.87, "LDA": 3.89, "HSE06": 5.52, "G₀W₀@r²SCAN": 5.74}], "agreement": {"margin": 0.03, "all methods": {"on_each_member's_sign": {"agree": 3, "disagree": 0}, "on_each_pair's_order": {"agree": 3, "disagree": 0}}, "r²SCAN against r²SCAN+rVV10": {"on_each_member's_sign": {"agree": 3, "disagree": 0}, "on_each_pair's_order": {"agree": 3, "disagree": 0}, "mean_difference": 0.01, "mean_absolute_difference_as_percent_of_the_mean_size": 0.2, "mean_absolute_difference_in_changes_between_members_as_percent_of_their_mean_size": 0.0}, "PBEsol against r²SCAN+rVV10": {"on_each_member's_sign": {"agree": 3, "disagree": 0}, "on_each_pair's_order": {"agree": 3, "disagree": 0}, "mean_difference": -0.553, "mean_absolute_difference_as_percent_of_the_mean_size": 11.9, "mean_absolute_difference_in_changes_between_members_as_percent_of_their_mean_size": 10.5}, "LDA against r²SCAN+rVV10": {"on_each_member's_sign": {"agree": 3, "disagree": 0}, "on_each_pair's_order": {"agree": 3, "disagree": 0}, "mean_difference": -0.547, "mean_absolute_difference_as_percent_of_the_mean_size": 11.8, "mean_absolute_difference_in_changes_between_members_as_percent_of_their_mean_size": 17.5}, "HSE06 against r²SCAN+rVV10": {"on_each_member's_sign": {"agree": 3, "disagree": 0}, "on_each_pair's_order": {"agree": 3, "disagree": 0}, "mean_difference": 1.14, "mean_absolute_difference_as_percent_of_the_mean_size": 24.5, "mean_absolute_difference_in_changes_between_members_as_percent_of_their_mean_size": 7.0}, "G₀W₀@r²SCAN against r²SCAN+rVV10": {"on_each_member's_sign": {"agree": 2, "disagree": 0}, "on_each_pair's_order": {"agree": 1, "disagree": 0}, "mean_difference": 1.41, "mean_absolute_difference_as_percent_of_the_mean_size": 30.1, "mean_absolute_difference_in_changes_between_members_as_percent_of_their_mean_size": 24.6}}}, {"quantity": "the barrier to uniform reversal by the tetragonal structure, in meV per formula unit", "methods_and_checks": ["DFT, from structures that the learned potential PET-MAD proposed. Each semilocal functional has its own relaxations, and any other method is a single point on those of r²SCAN+rVV10. A film is a bulk cell, strained from its own composition's stress-free polar phase. A barrier is its top over the starting state, so it leaves out the larger climb from any lower structure on the way. Barriers have no measured values. The nearest checks against measurements follow, for r²SCAN+rVV10. The steepest slope of a uniform reversal's energy against its polarisation, on the route where it's least, against the coercive fields along c of (111) HfO2 films with Ce, Y or Zr: 7.7 times as large on 5 values (mark 50%). This missed our marks. Films switch by nuclei and moving walls."], "members": [{"member": "Hf0.5Zr0.5O2", "r²SCAN+rVV10": 63.1, "r²SCAN": 60.7, "PBEsol": 61.6, "LDA": 62.4, "HSE06": 61.6}, {"member": "HfO2", "r²SCAN+rVV10": 87.0, "r²SCAN": 85.0, "PBEsol": 82.4, "LDA": 84.5, "HSE06": 83.3, "RPA@r²SCAN": 90.0}, {"member": "ZrO2", "r²SCAN+rVV10": 42.6, "r²SCAN": 40.5, "PBEsol": 43.6, "LDA": 44.0, "HSE06": 41.8, "RPA@r²SCAN": 48.2}], "agreement": {"margin": 2.0, "all methods": {"on_each_member's_sign": {"agree": 3, "disagree": 0}, "on_each_pair's_order": {"agree": 3, "disagree": 0}}, "r²SCAN against r²SCAN+rVV10": {"on_each_member's_sign": {"agree": 3, "disagree": 0}, "on_each_pair's_order": {"agree": 3, "disagree": 0}, "mean_difference": -2.17, "mean_absolute_difference_as_percent_of_the_mean_size": 3.4, "mean_absolute_difference_in_changes_between_members_as_percent_of_their_mean_size": 0.9}, "PBEsol against r²SCAN+rVV10": {"on_each_member's_sign": {"agree": 3, "disagree": 0}, "on_each_pair's_order": {"agree": 3, "disagree": 0}, "mean_difference": -1.7, "mean_absolute_difference_as_percent_of_the_mean_size": 3.7, "mean_absolute_difference_in_changes_between_members_as_percent_of_their_mean_size": 12.6}, "LDA against r²SCAN+rVV10": {"on_each_member's_sign": {"agree": 3, "disagree": 0}, "on_each_pair's_order": {"agree": 3, "disagree": 0}, "mean_difference": -0.6, "mean_absolute_difference_as_percent_of_the_mean_size": 2.4, "mean_absolute_difference_in_changes_between_members_as_percent_of_their_mean_size": 8.8}, "HSE06 against r²SCAN+rVV10": {"on_each_member's_sign": {"agree": 3, "disagree": 0}, "on_each_pair's_order": {"agree": 3, "disagree": 0}, "mean_difference": -2.0, "mean_absolute_difference_as_percent_of_the_mean_size": 3.1, "mean_absolute_difference_in_changes_between_members_as_percent_of_their_mean_size": 6.5}, "RPA@r²SCAN against r²SCAN+rVV10": {"on_each_member's_sign": {"agree": 2, "disagree": 0}, "on_each_pair's_order": {"agree": 1, "disagree": 0}, "mean_difference": 4.3, "mean_absolute_difference_as_percent_of_the_mean_size": 6.6, "mean_absolute_difference_in_changes_between_members_as_percent_of_their_mean_size": 5.9}}}, {"quantity": "the barrier to uniform reversal across the cation planes, in meV per formula unit", "methods_and_checks": ["DFT, from structures that the learned potential PET-MAD proposed. Each semilocal functional has its own relaxations, and any other method is a single point on those of r²SCAN+rVV10. A film is a bulk cell, strained from its own composition's stress-free polar phase. A barrier is its top over the starting state, so it leaves out the larger climb from any lower structure on the way. Barriers have no measured values. The nearest checks against measurements follow, for r²SCAN+rVV10. The steepest slope of a uniform reversal's energy against its polarisation, on the route where it's least, against the coercive fields along c of (111) HfO2 films with Ce, Y or Zr: 7.7 times as large on 5 values (mark 50%). This missed our marks. Films switch by nuclei and moving walls."], "members": [{"member": "Hf0.5Zr0.5O2", "r²SCAN+rVV10": 151.5, "r²SCAN": 168.3, "PBEsol": 154.8, "LDA": 146.4, "HSE06": 188.2}, {"member": "HfO2", "r²SCAN+rVV10": 169.6, "r²SCAN": 186.9, "PBEsol": 171.7, "LDA": 163.5, "HSE06": 205.0, "RPA@r²SCAN": 177.9}, {"member": "ZrO2", "r²SCAN+rVV10": 133.8, "r²SCAN": 150.5, "PBEsol": 138.4, "LDA": 129.6, "HSE06": 172.7, "RPA@r²SCAN": 145.6}], "agreement": {"margin": 2.0, "all methods": {"on_each_member's_sign": {"agree": 3, "disagree": 0}, "on_each_pair's_order": {"agree": 3, "disagree": 0}}, "r²SCAN against r²SCAN+rVV10": {"on_each_member's_sign": {"agree": 3, "disagree": 0}, "on_each_pair's_order": {"agree": 3, "disagree": 0}, "mean_difference": 16.9, "mean_absolute_difference_as_percent_of_the_mean_size": 11.2, "mean_absolute_difference_in_changes_between_members_as_percent_of_their_mean_size": 1.7}, "PBEsol against r²SCAN+rVV10": {"on_each_member's_sign": {"agree": 3, "disagree": 0}, "on_each_pair's_order": {"agree": 3, "disagree": 0}, "mean_difference": 3.33, "mean_absolute_difference_as_percent_of_the_mean_size": 2.2, "mean_absolute_difference_in_changes_between_members_as_percent_of_their_mean_size": 7.0}, "LDA against r²SCAN+rVV10": {"on_each_member's_sign": {"agree": 3, "disagree": 0}, "on_each_pair's_order": {"agree": 3, "disagree": 0}, "mean_difference": -5.13, "mean_absolute_difference_as_percent_of_the_mean_size": 3.4, "mean_absolute_difference_in_changes_between_members_as_percent_of_their_mean_size": 5.3}, "HSE06 against r²SCAN+rVV10": {"on_each_member's_sign": {"agree": 3, "disagree": 0}, "on_each_pair's_order": {"agree": 3, "disagree": 0}, "mean_difference": 37.0, "mean_absolute_difference_as_percent_of_the_mean_size": 24.4, "mean_absolute_difference_in_changes_between_members_as_percent_of_their_mean_size": 9.8}, "RPA@r²SCAN against r²SCAN+rVV10": {"on_each_member's_sign": {"agree": 2, "disagree": 0}, "on_each_pair's_order": {"agree": 1, "disagree": 0}, "mean_difference": 10.0, "mean_absolute_difference_as_percent_of_the_mean_size": 6.6, "mean_absolute_difference_in_changes_between_members_as_percent_of_their_mean_size": 9.8}}}, {"quantity": "the barrier on the lowest free path found, in meV per formula unit", "methods_and_checks": ["DFT, from structures that the learned potential PET-MAD proposed. Each semilocal functional has its own relaxations, and any other method is a single point on those of r²SCAN+rVV10. A film is a bulk cell, strained from its own composition's stress-free polar phase. A barrier is its top over the starting state, so it leaves out the larger climb from any lower structure on the way. On a free path the rows of atoms needn't reverse in step, so its barrier depends on the cell's size. The main method is r²SCAN+rVV10. The other methods have only the saddle that is highest in the main one. Barriers have no measured values. The nearest checks against measurements follow, for r²SCAN+rVV10. The steepest slope of a uniform reversal's energy against its polarisation, on the route where it's least, against the coercive fields along c of (111) HfO2 films with Ce, Y or Zr: 7.7 times as large on 5 values (mark 50%). This missed our marks. Films switch by nuclei and moving walls."], "members": [{"member": "Hf0.5Zr0.5O2", "note": "Its own record lists a doubt. In PET-MAD the free path passes through a structure 37 meV per formula unit below both polar states. The barrier that is given counts from the start, and the climb out of that structure is larger. On the free path HSE06 has only a point at the r²SCAN+rVV10 top, and is much lower there. Its own top may lie elsewhere on that path and be higher. The free path's top lies at 1.46 eV a cell in PET-MAD and 1.04 in r²SCAN+rVV10, where an atom has moved 0.53 Å from the path. So the search is a poor guide here, and it wasn't tested that this saddle still joins the two states.", "r²SCAN+rVV10": 32.4, "r²SCAN": 17.9, "PBEsol": 21.9, "LDA": 35.8, "HSE06": 11.8}, {"member": "HfO2", "r²SCAN+rVV10": 40.4, "r²SCAN": 41.4, "PBEsol": 36.7, "LDA": 37.9, "HSE06": 43.4}, {"member": "ZrO2", "r²SCAN+rVV10": 36.3, "r²SCAN": 38.1, "PBEsol": 32.8, "LDA": 33.9, "HSE06": 41.4}], "agreement": {"margin": 2.0, "all methods": {"on_each_member's_sign": {"agree": 3, "disagree": 0}, "on_each_pair's_order": {"agree": 1, "disagree": 0, "too_close_to_tell": 2}}, "r²SCAN against r²SCAN+rVV10": {"on_each_member's_sign": {"agree": 3, "disagree": 0}, "on_each_pair's_order": {"agree": 3, "disagree": 0}, "mean_difference": -3.9, "mean_absolute_difference_as_percent_of_the_mean_size": 15.9, "mean_absolute_difference_in_changes_between_members_as_percent_of_their_mean_size": 203.8}, "PBEsol against r²SCAN+rVV10": {"on_each_member's_sign": {"agree": 3, "disagree": 0}, "on_each_pair's_order": {"agree": 3, "disagree": 0}, "mean_difference": -5.9, "mean_absolute_difference_as_percent_of_the_mean_size": 16.2, "mean_absolute_difference_in_changes_between_members_as_percent_of_their_mean_size": 87.5}, "LDA against r²SCAN+rVV10": {"on_each_member's_sign": {"agree": 3, "disagree": 0}, "on_each_pair's_order": {"agree": 2, "disagree": 0, "too_close_to_tell": 1}, "mean_difference": -0.5, "mean_absolute_difference_as_percent_of_the_mean_size": 7.6, "mean_absolute_difference_in_changes_between_members_as_percent_of_their_mean_size": 73.7}, "HSE06 against r²SCAN+rVV10": {"on_each_member's_sign": {"agree": 3, "disagree": 0}, "on_each_pair's_order": {"agree": 2, "disagree": 0, "too_close_to_tell": 1}, "mean_difference": -4.17, "mean_absolute_difference_as_percent_of_the_mean_size": 26.3, "mean_absolute_difference_in_changes_between_members_as_percent_of_their_mean_size": 321.2}}}, {"quantity": "the polarisation that reverses by the tetragonal structure, in μC/cm²", "methods_and_checks": ["DFT, from structures that the learned potential PET-MAD proposed. Each semilocal functional has its own relaxations, and any other method is a single point on those of r²SCAN+rVV10. A film is a bulk cell, strained from its own composition's stress-free polar phase. The nearest checks against measurements follow, for r²SCAN+rVV10. The polarisation by the tetragonal route, against spontaneous ones inferred from Y-doped HfO2 films: 12% off on 3 values (mark 20%). This met our marks. That polarisation, against √3 times the remanent one of (111) HfO2 films with Ce, Y or Zr: 2.1 times as large on 5 values (mark 20%); the changes are 46% off; 2 of 2 go the right way. This missed our marks. A remanent value counts only the part of a film that is polar and switches."], "members": [{"member": "Hf0.5Zr0.5O2", "r²SCAN+rVV10": 50.2, "r²SCAN": 48.0, "PBEsol": 51.0, "LDA": 53.7}, {"member": "HfO2", "r²SCAN+rVV10": 50.5, "r²SCAN": 48.4, "PBEsol": 51.1, "LDA": 53.9}, {"member": "ZrO2", "r²SCAN+rVV10": 49.9, "r²SCAN": 47.6, "PBEsol": 50.8, "LDA": 53.4}], "agreement": {"margin": 0.3, "all methods": {"on_each_member's_sign": {"agree": 3, "disagree": 0}, "on_each_pair's_order": {"agree": 0, "disagree": 0, "too_close_to_tell": 3}}, "r²SCAN against r²SCAN+rVV10": {"on_each_member's_sign": {"agree": 3, "disagree": 0}, "on_each_pair's_order": {"agree": 1, "disagree": 0, "too_close_to_tell": 2}, "mean_difference": -2.2, "mean_absolute_difference_as_percent_of_the_mean_size": 4.4, "mean_absolute_difference_in_changes_between_members_as_percent_of_their_mean_size": 33.3}, "PBEsol against r²SCAN+rVV10": {"on_each_member's_sign": {"agree": 3, "disagree": 0}, "on_each_pair's_order": {"agree": 0, "disagree": 0, "too_close_to_tell": 3}, "mean_difference": 0.767, "mean_absolute_difference_as_percent_of_the_mean_size": 1.5, "mean_absolute_difference_in_changes_between_members_as_percent_of_their_mean_size": 50.0}, "LDA against r²SCAN+rVV10": {"on_each_member's_sign": {"agree": 3, "disagree": 0}, "on_each_pair's_order": {"agree": 1, "disagree": 0, "too_close_to_tell": 2}, "mean_difference": 3.47, "mean_absolute_difference_as_percent_of_the_mean_size": 6.9, "mean_absolute_difference_in_changes_between_members_as_percent_of_their_mean_size": 16.7}}}, {"quantity": "the polarisation that reverses across the cation planes, in μC/cm²", "methods_and_checks": ["DFT, from structures that the learned potential PET-MAD proposed. Each semilocal functional has its own relaxations, and any other method is a single point on those of r²SCAN+rVV10. A film is a bulk cell, strained from its own composition's stress-free polar phase. The nearest checks against measurements follow, for r²SCAN+rVV10. The polarisation by the tetragonal route, against spontaneous ones inferred from Y-doped HfO2 films: 12% off on 3 values (mark 20%). This met our marks. That polarisation, against √3 times the remanent one of (111) HfO2 films with Ce, Y or Zr: 2.1 times as large on 5 values (mark 20%); the changes are 46% off; 2 of 2 go the right way. This missed our marks. A remanent value counts only the part of a film that is polar and switches."], "members": [{"member": "Hf0.5Zr0.5O2", "r²SCAN+rVV10": 68.5, "r²SCAN": 70.1, "PBEsol": 68.0, "LDA": 67.3}, {"member": "HfO2", "r²SCAN+rVV10": 69.2, "r²SCAN": 70.6, "PBEsol": 68.7, "LDA": 67.9}, {"member": "ZrO2", "r²SCAN+rVV10": 67.9, "r²SCAN": 69.6, "PBEsol": 67.5, "LDA": 66.7}], "agreement": {"margin": 0.3, "all methods": {"on_each_member's_sign": {"agree": 3, "disagree": 0}, "on_each_pair's_order": {"agree": 3, "disagree": 0}}, "r²SCAN against r²SCAN+rVV10": {"on_each_member's_sign": {"agree": 3, "disagree": 0}, "on_each_pair's_order": {"agree": 3, "disagree": 0}, "mean_difference": 1.57, "mean_absolute_difference_as_percent_of_the_mean_size": 2.3, "mean_absolute_difference_in_changes_between_members_as_percent_of_their_mean_size": 23.1}, "PBEsol against r²SCAN+rVV10": {"on_each_member's_sign": {"agree": 3, "disagree": 0}, "on_each_pair's_order": {"agree": 3, "disagree": 0}, "mean_difference": -0.467, "mean_absolute_difference_as_percent_of_the_mean_size": 0.7, "mean_absolute_difference_in_changes_between_members_as_percent_of_their_mean_size": 7.7}, "LDA against r²SCAN+rVV10": {"on_each_member's_sign": {"agree": 3, "disagree": 0}, "on_each_pair's_order": {"agree": 3, "disagree": 0}, "mean_difference": -1.23, "mean_absolute_difference_as_percent_of_the_mean_size": 1.8, "mean_absolute_difference_in_changes_between_members_as_percent_of_their_mean_size": 7.7}}}]}